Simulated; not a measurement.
{"formula": "Y6CuZn5", "space_group": "Immm", "property": "plasma frequency and Fermi velocity", "method": {"name": "r²SCAN", "program": "The DFT code and BoltzTraP2 26.3.1", "known_error": "In our tests on 28 metals, its plasma frequencies missed the measured ones by 13% in the median and were mostly too high, most of all in the magnets Fe and FeSn, at 1.7 and 2.6 times the measured."}, "notes": ["BoltzTraP2 interpolated the bands from 2236 irreducible k-points. The sums over the Fermi surface are at 300 K, without spin–orbit coupling. The plasma frequency is Drude's, unscreened. All electrons are taken to have one mean free path λ, which isn't calculated. Correlations that make electrons heavier are left out."], "values": {"plasma_frequency_eV": 3.54, "rms_fermi_velocity_1e5_m_per_s": 3.61, "resistivity_times_mean_free_path_1e-16_ohm_m2": 15.1, "lowest_plasma_frequency_eV": 3.52, "highest_plasma_frequency_eV": 3.57, "resistivity_times_mean_free_path_along_best_axis_1e-16_ohm_m2": 14.8, "resistivity_times_mean_free_path_along_worst_axis_1e-16_ohm_m2": 15.2}, "structure": {"cell": {"a": 5.017, "b": 7.097, "c": 15.06}, "sites": [["Y", "4g", 0, 0.2453, 0], ["Y", "8l", 0, 0.2526, 0.3353], ["Cu", "2b", 0, 0.5, 0.5], ["Zn", "2c", 0.5, 0.5, 0], ["Zn", "4i", 0, 0, 0.1703], ["Zn", "4j", 0.5, 0, 0.3323]], "relaxed_in": "r²SCAN", "starting_structure": "a calculated one from the Alexandria database"}, "ground_state": {"method": "r²SCAN", "program": "dft", "energy_above_hull_meV_per_atom": 7, "magnetic_order": "none"}, "notes_on_the_results": {"notes": ["The plasma frequency is 3.57 eV along b, 3.54 along a and 3.52 along c, with a root mean square of 3.54. On their own k-mesh, these sums have 0.82 states per eV and atom at the Fermi level.", "The resistivity times λ is 14.8 × 10⁻¹⁶ Ω m² along c, 15.2 along a and 15.2 along b, with a harmonic mean of 15.1."]}, "run_times": {"this_property": ["r²SCAN single point with band energies, 10 runs (12 atoms, 200 k-points): from 10 s (bands at 50 k-points) to 52 s (bands at 1,118 k-points) on 16 vCPUs (AMD EPYC), summing to 4.7 min.", "BoltzTraP2, band interpolation and Boltzmann transport, 5 runs (12 atoms, 9 bands): from 3 s (50 irreducible k-points) to 25 s (2,236 irreducible k-points) on 4 vCPUs (Intel Xeon), summing to 43 s.", "Together these used 77 vCPU-minutes."]}}